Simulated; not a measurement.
{"reaction": "Ti(NEt2)4 + NH3 → Ti(NH2)(NEt2)3 + HNEt2", "what": "Exchange of NEt2 in tetrakis(diethylamido)titanium with NH3, in the gas", "ligands": {"NEt2": "diethylamido", "NH2": "amido"}, "about": "Each species is calculated as one uncharged molecule in vacuum, in its lowest form found, whatever its form in a real solid, liquid or vapour. Molecules are chosen to fill series, and some have never been made.", "series": ["Exchange of NEt2 in M(NEt2)4 with NH3, in the gas", "Exchange of X in TiX4 with NH3, in the gas", "Exchange of NEt2 in Ti(NEt2)4 with a co-reactant, in the gas"], "method": {"program": "The DFT code, in Gaussian basis sets, with all electrons and scalar relativity (X2C).", "structures": "Shapes, conformers and spins were searched with the learned potential OrbMol-v2. The lowest few of each spin were then relaxed in PBE0-D3(BJ), which also gave the harmonic vibrations. That used x2c-TZVPPall on C and H, and the energies' basis on other atoms.", "energies": "Single points on those structures, each with a search for lower electronic states, in x2c-TZVPPall (quadruple zeta from K on) with added diffuse functions, and with no counterpoise correction. Open shells are unrestricted, and so is a singlet where that lowers it. Each species has the spin that is lowest in ωB97M-V, which is the main method. ωB97M(2) is a double hybrid.", "thermal_terms": "An ideal gas at 1 bar, of rigid rotors with PBE0-D3(BJ)'s unscaled harmonic vibrations. The entropy of modes under about 100 cm⁻¹ is damped by Grimme's formula. Only one conformer counts, so entropies and free energies of floppy molecules are rough. All the methods share these terms, and the spin–orbit shift.", "charges_and_bond_orders": "Intrinsic charges and spin populations come from the DFT code's own form of intrinsic atomic orbitals, and bond orders are Wiberg–Mayer indices in similar orbitals.", "spin_orbit_coupling": "Only degenerate radicals' first-order lowering is counted, from their PBE0 orbitals, or for a free atom from the DFT code's built-in PBE atom."}, "check_against_measurements": "This reaction counts as unchecked, as the check had too few cases like it. On 30 measured exchange enthalpies (nearly all the mean, per ligand, of replacing all of a centre's halides, methyls or hydrides with HF or water), ωB97M-V is off by a mean of 5 kJ/mol (11%), and passes the marks that were set beforehand.", "check_of_the_search": "Of 139 random reactions that were searched again, with 2.5 times the effort and other random starts, 0 of 263 species and 2 of 32 saddles came out over 4 kJ/mol lower. The largest fall in a barrier was 41 kJ/mol (13%). The reaction enthalpies moved by a mean of 0.1 kJ/mol (0.04%). That leaves out 1 whose repeat hadn't ended.", "products_less_reactants": {"enthalpy_at_298_K_kJ_per_mol": {"ωB97M-V": -1.0, "PBE0-D3(BJ)": 0.1, "r²SCAN-D4": -2.9, "ωB97M(2)": 1.2}, "agreement": "The 4 values leave its sign open, as at least one is within 4 kJ/mol of zero. They span 4 kJ/mol.", "its_parts_kJ_per_mol": {"ωB97M-V electronic energy": 0.5, "spin–orbit shift": 0.0, "PBE0-D3(BJ) zero-point energy": 0.7, "heating to 298 K": -2.2}, "PBE0-D3(BJ)_entropy_at_298_K_J_per_mol_K": 51, "ωB97M-V_Gibbs_energy_at_1_bar_kJ_per_mol": {"298 K": -16, "500 K": -28, "700 K": -40}, "D3(BJ)_dispersion's_part_of_PBE0's_value_kJ_per_mol": 27.8}, "barrier": {"path": "One step, in the reactant's spin, in which one molecule of the co-reactant binds to the centre, and passes a hydrogen to the leaving ligand's donor atom. No other mechanism was searched, and one may be faster. Any complex of the two reactants isn't calculated here. Where a Lewis acid meets a base such as NH3 or H2O, the barrier from their complex can be higher by 100 kJ/mol or more.", "search": "It's the lowest found in 48 tries with the learned potential OrbMol-v2, refined in PBE0-D3(BJ). Only the potential's own saddle, which lies close by, was followed downhill to both sides.", "check_against_measurements": "This kind of step is unchecked, as the check had no such case. A check on 9 measured activation energies (of β-hydride elimination from alkyls of B, Al and Ga, and of the decay of SiH4, Si2H6 and GeH4) missed its marks, as only 5 gave a saddle in PBE0. With ωB97M-V added for such saddles, 9 of the same cases give one, and ωB97M-V is off by a mean of 10 kJ/mol (6.3%), and most on Si2H6, whose saddle lies under its products. Its changes between like molecules are 83% off, and too few are clear for a verdict.", "from_the_separate_reactants_to_the_saddle_without_tunnelling": {"enthalpy_at_298_K_kJ_per_mol": {"ωB97M-V": 61.9, "PBE0-D3(BJ)": 56.8, "r²SCAN-D4": 52.4, "ωB97M(2)": 59.3}, "agreement": "The 4 values agree on its sign. They span 10 kJ/mol, or 15% of ωB97M-V's.", "its_parts_kJ_per_mol": {"ωB97M-V electronic energy": 68.3, "spin–orbit shift": 0.0, "PBE0-D3(BJ) zero-point energy": 0.4, "heating to 298 K": -6.8}, "PBE0-D3(BJ)_entropy_at_298_K_J_per_mol_K": -182, "ωB97M-V_Gibbs_energy_at_1_bar_kJ_per_mol": {"298 K": 116, "500 K": 151, "700 K": 185}, "D3(BJ)_dispersion's_part_of_PBE0's_value_kJ_per_mol": -24.3}, "saddle_in_PBE0-D3(BJ)": {"imaginary_wavenumber_cm⁻¹": 1198, "breaking": [{"bond": "N–H", "length_Å": 1.269, "order": 0.46}, {"bond": "Ti–N", "length_Å": 2.206, "order": 0.44}], "forming": [{"bond": "N–H", "length_Å": 1.289, "order": 0.41}, {"bond": "Ti–N", "length_Å": 2.239, "order": 0.38}], "moving_hydrogen's_intrinsic_charge_e": 0.28, "centre's_intrinsic_charge_e": 1.35, "atoms_Å": "Ti 0.000 0.000 0.000; C 1.683 0.798 2.500; C 1.260 -0.654 2.610; N 0.610 -1.143 1.420; C 0.415 -2.575 1.435; C -0.515 -3.084 2.530; H 2.352 0.948 1.650; H 0.822 1.461 2.382; H 2.205 1.115 3.404; H 2.150 -1.270 2.821; H 0.610 -0.763 3.492; H 1.393 -3.075 1.540; H 0.018 -2.882 0.465; H -0.667 -4.161 2.424; H -0.109 -2.905 3.526; H -1.488 -2.594 2.467; C 3.634 -1.131 -0.310; C 2.354 -1.144 -1.133; N 1.595 0.098 -1.095; C 2.229 1.161 -1.843; C 2.414 0.900 -3.334; H 3.403 -0.966 0.743; H 4.321 -0.348 -0.636; H 4.156 -2.087 -0.399; H 2.594 -1.403 -2.172; H 1.722 -1.958 -0.776; H 3.214 1.404 -1.414; H 1.624 2.053 -1.732; H 1.461 0.667 -3.813; H 3.104 0.081 -3.537; H 2.820 1.793 -3.813; C -3.587 -1.153 -1.085; C -2.256 -1.674 -0.566; N -1.094 -1.029 -1.154; C -0.899 -1.312 -2.562; C -0.672 -2.782 -2.887; H -3.672 -0.076 -0.921; H -4.417 -1.644 -0.573; H -3.706 -1.334 -2.155; H -2.207 -2.760 -0.721; H -2.216 -1.527 0.515; H -0.030 -0.742 -2.887; H -1.752 -0.944 -3.150; H -0.439 -2.896 -3.948; H -1.549 -3.397 -2.678; H 0.167 -3.179 -2.312; C -0.898 2.533 -2.632; C -1.333 2.578 -1.178; N -0.322 2.172 -0.210; C 0.630 3.227 0.096; C 0.121 4.206 1.144; H -0.053 3.197 -2.824; H -0.604 1.522 -2.913; H -1.716 2.846 -3.285; H -2.198 1.917 -1.055; H -1.694 3.589 -0.943; H 0.895 3.785 -0.812; H 1.564 2.781 0.445; H -0.811 4.679 0.828; H -0.071 3.698 2.091; H 0.852 4.998 1.326; N -1.594 0.789 1.360; H -1.028 1.773 0.792; H -2.575 0.716 1.129; H -1.494 0.607 2.348"}}, "rates": {"method": "Transition-state theory for this one path, with no tunnelling or recrossing, for a free precursor molecule in 100 Pa of the co-reactant. It's capped where the step or its reverse would outrun the collisions of hard spheres 5 Å across. Where the two bind by over about 90 kJ/mol, most of the precursor can be held as their complex, and reacts more slowly than this. It's the forward rate alone, in the high-pressure limit, so a small molecule at a reactor's pressure can be far slower, and a surface far faster. The rates aren't checked against measurements, and an error of 10 kJ/mol changes one 8-fold at 300 °C. The methods share their entropies, whose error can be tenfold too, and isn't in the spread.", "200 °C": {"log10_of_the_rate_per_s": {"ωB97M-V": -6.2, "PBE0-D3(BJ)": -5.6, "r²SCAN-D4": -5.1, "ωB97M(2)": -5.9}, "spread_across_methods_in_powers_of_ten": 1.0, "in_ωB97M-V": {"set_by": "the saddle", "ΔH_kJ_per_mol": 63, "log10_of_the_prefactor_of_exp(−ΔH/RT)_per_s": 0.7}}, "300 °C": {"log10_of_the_rate_per_s": {"ωB97M-V": -4.8, "PBE0-D3(BJ)": -4.4, "r²SCAN-D4": -4.0, "ωB97M(2)": -4.6}, "spread_across_methods_in_powers_of_ten": 0.9, "in_ωB97M-V": {"set_by": "the saddle", "ΔH_kJ_per_mol": 63, "log10_of_the_prefactor_of_exp(−ΔH/RT)_per_s": 1.0}}, "400 °C": {"log10_of_the_rate_per_s": {"ωB97M-V": -3.8, "PBE0-D3(BJ)": -3.4, "r²SCAN-D4": -3.1, "ωB97M(2)": -3.6}, "spread_across_methods_in_powers_of_ten": 0.7, "in_ωB97M-V": {"set_by": "the saddle", "ΔH_kJ_per_mol": 64, "log10_of_the_prefactor_of_exp(−ΔH/RT)_per_s": 1.2}}}, "species": [{"species": "Ti(NEt2)4", "name": "tetrakis(diethylamido)titanium", "formula": "C16H40N4Ti", "spin": "singlet", "starts_relaxed": {"by the learned potential": 104, "by DFT, until clearly higher": 2}, "in_PBE0-D3(BJ)": {"bonds_to_the_centre": [{"ligand": "NEt2", "count": 2, "distances_Å": {"Ti–N": 1.918}, "bond_order": 0.95, "relaxed_force_constant_N_per_m": 285, "ligand's_intrinsic_charge_e": -0.34}, {"ligand": "NEt2", "count": 2, "distances_Å": {"Ti–N": 1.902}, "bond_order": 0.95, "relaxed_force_constant_N_per_m": 295, "ligand's_intrinsic_charge_e": -0.32}], "angles_degrees": {"N–Ti–N": [107, 108, 109, 112]}, "centre's_charge_e": {"intrinsic": 1.32, "Bader": 2.12}, "dipole_moment_D": 0.37, "highest_filled_level_eV": -5.61, "orbital_gap_eV": 5.08, "zero_point_energy_kJ_per_mol": 1457.2, "entropy_at_298_K_J_per_mol_K": 799, "strongest_harmonic_infrared_bands_[cm⁻¹,km/mol]": [[905, 214], [1038, 190], [1225, 176], [3046, 206], [3122, 323]], "atoms_Å": "Ti 0.000 0.000 0.000; C 2.257 0.825 2.154; C 1.518 -0.439 2.549; N 0.357 -0.738 1.734; C -0.447 -1.796 2.317; C -1.344 -1.332 3.457; H 2.619 0.772 1.126; H 1.613 1.701 2.236; H 3.118 0.973 2.809; H 2.218 -1.291 2.529; H 1.211 -0.339 3.599; H 0.211 -2.602 2.679; H -1.067 -2.243 1.537; H -1.913 -2.169 3.868; H -0.770 -0.889 4.272; H -2.053 -0.580 3.102; C 3.493 -1.555 -0.693; C 2.094 -1.367 -1.260; N 1.543 -0.033 -1.111; C 2.240 1.026 -1.799; C 2.138 0.950 -3.316; H 3.515 -1.311 0.370; H 4.226 -0.925 -1.201; H 3.812 -2.592 -0.813; H 2.085 -1.677 -2.315; H 1.420 -2.070 -0.751; H 3.300 1.050 -1.509; H 1.821 1.975 -1.460; H 1.092 0.961 -3.630; H 2.597 0.040 -3.708; H 2.645 1.800 -3.778; C -3.744 -0.296 -1.064; C -2.673 -0.984 -0.229; N -1.363 -1.038 -0.843; C -1.265 -1.848 -2.036; C -1.378 -3.345 -1.777; H -3.439 0.722 -1.310; H -4.685 -0.250 -0.512; H -3.937 -0.828 -1.997; H -3.017 -1.993 0.043; H -2.582 -0.449 0.723; H -0.304 -1.640 -2.509; H -2.027 -1.552 -2.771; H -1.262 -3.906 -2.707; H -2.348 -3.612 -1.352; H -0.605 -3.672 -1.079; C -0.343 3.837 -1.093; C -0.983 2.463 -0.958; N -0.657 1.768 0.272; C -1.049 2.433 1.493; C -2.547 2.670 1.629; H -0.740 4.536 -0.354; H 0.738 3.783 -0.950; H -0.540 4.255 -2.082; H -0.658 1.837 -1.799; H -2.070 2.568 -1.083; H -0.527 3.396 1.596; H -0.713 1.813 2.326; H -2.927 3.341 0.857; H -3.098 1.730 1.556; H -2.772 3.123 2.597"}}, {"species": "NH3", "name": "ammonia", "formula": "H3N", "smiles": "N", "spin": "singlet"}, {"species": "Ti(NH2)(NEt2)3", "name": "amidotris(diethylamido)titanium", "formula": "C12H32N4Ti", "spin": "singlet", "starts_relaxed": {"by the learned potential": 64, "by DFT, until clearly higher": 2}, "in_PBE0-D3(BJ)": {"bonds_to_the_centre": [{"ligand": "NH2", "count": 1, "distances_Å": {"Ti–N": 1.929}, "bond_order": 0.91, "relaxed_force_constant_N_per_m": 279, "ligand's_intrinsic_charge_e": -0.42}, {"ligand": "NEt2", "count": 2, "distances_Å": {"Ti–N": 1.885}, "bond_order": 1.01, "relaxed_force_constant_N_per_m": 308, "ligand's_intrinsic_charge_e": -0.29}, {"ligand": "NEt2", "count": 1, "distances_Å": {"Ti–N": 1.898}, "bond_order": 0.99, "relaxed_force_constant_N_per_m": 308, "ligand's_intrinsic_charge_e": -0.31}], "angles_degrees": {"N–Ti–N": [106, 107, 109, 110, 111, 113]}, "centre's_charge_e": {"intrinsic": 1.32, "Bader": 2.13}, "dipole_moment_D": 0.49, "highest_filled_level_eV": -5.81, "orbital_gap_eV": 5.52, "zero_point_energy_kJ_per_mol": 1156.0, "entropy_at_298_K_J_per_mol_K": 710, "strongest_harmonic_infrared_bands_[cm⁻¹,km/mol]": [[908, 142], [1038, 225], [3000, 166], [3046, 209], [3121, 249]], "atoms_Å": "Ti 0.000 0.000 0.000; N -1.899 0.051 -0.337; H -2.567 0.690 0.069; H -2.386 -0.559 -0.977; C -0.215 -1.186 -3.641; C 0.601 -0.316 -2.697; N 0.860 -0.920 -1.402; C 1.768 -2.043 -1.389; C 3.220 -1.655 -1.632; H -0.403 -0.662 -4.580; H 0.301 -2.117 -3.879; H -1.177 -1.438 -3.191; H 0.056 0.623 -2.532; H 1.542 -0.025 -3.185; H 1.687 -2.523 -0.412; H 1.466 -2.795 -2.130; H 3.360 -1.202 -2.615; H 3.867 -2.533 -1.579; H 3.552 -0.937 -0.880; C -1.513 -2.013 2.807; C -0.360 -2.184 1.829; N 0.387 -0.962 1.590; C 1.327 -0.618 2.634; C 2.646 -1.371 2.528; H -2.028 -2.962 2.973; H -2.230 -1.294 2.406; H -1.164 -1.648 3.775; H 0.316 -2.974 2.184; H -0.759 -2.546 0.875; H 1.528 0.454 2.583; H 0.884 -0.802 3.623; H 2.493 -2.452 2.562; H 3.143 -1.134 1.585; H 3.316 -1.103 3.348; C 3.133 2.370 0.491; C 1.910 2.335 -0.415; N 0.760 1.717 0.198; C 0.037 2.518 1.165; C -0.778 3.649 0.556; H 3.974 2.851 -0.012; H 3.430 1.357 0.767; H 2.936 2.925 1.411; H 1.672 3.355 -0.746; H 2.157 1.772 -1.319; H -0.642 1.854 1.721; H 0.721 2.920 1.926; H -1.325 4.193 1.329; H -1.495 3.252 -0.166; H -0.140 4.366 0.036"}}, {"species": "HNEt2", "name": "diethylamine", "formula": "C4H11N", "smiles": "CCNCC", "spin": "singlet"}], "run_times": ["search over shapes, conformers and spins, with the learned potential OrbMol-v2, 4 runs (4 to 61 atoms): 11 to 3,073 s each on 4 vCPUs (AMD EPYC).", "PBE0-D3(BJ) relaxations and vibrations, in the DFT code, 2 runs (49 to 61 atoms): 701 to 1,151 s each on 32 vCPUs (AMD EPYC).", "single points in four functionals, with PBE0's charges and bond orders, in the DFT code, 3 runs (49 to 65 atoms): 334 to 537 s each on 32 vCPUs (AMD EPYC).", "PBE0-D3(BJ) relaxations and vibrations, in the DFT code, 2 runs (4 to 16 atoms): 7 to 40 s each on 4 vCPUs (AMD EPYC).", "single points in four functionals, with PBE0's charges and bond orders, in the DFT code, 2 runs (4 to 16 atoms): 15 to 66 s each on 4 vCPUs (AMD EPYC).", "search for the saddle point, with the learned potential OrbMol-v2 (65 atoms): 4,573 s on 4 vCPUs (AMD EPYC).", "PBE0-D3(BJ) saddle search and vibrations, in the DFT code (65 atoms): 775 s on 32 vCPUs (AMD EPYC)."]}